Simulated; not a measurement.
{"formula": "HgIn2Te4", "space_group": "I-4", "property": "relaxed structure and ground state", "method": {"name": "vdW-DF3-opt2", "program": "VASP 6.6.1", "in_general": "The crystal is relaxed with density functional theory in VASP, a plane-wave PAW code, using vdW-DF3-opt2, a nonlocal van der Waals functional, with spin. DFT starts from a learned potential's guess (PET-MAD or PET-OMat) where that lies near the starting structure, and from the starting structure too where the guess goes far. A few collinear magnetic orders are tried wherever a moment survives, and the relaxation keeps the starting symmetry unless such an order lowers it. All this is at 0 K, for perfectly ordered crystals, without zero-point energy, spin–orbit coupling or a Hubbard U. VASP gives the energies, forces and stresses, and our own optimiser moves the atoms and the cell, with the stress corrected for the finite cutoff.", "caveats": ["Spin–orbit coupling, which is left out, may narrow or close this gap. In our tests on 257 tellurides, pooled over methods from PBE and r²SCAN to hybrids and G₀W₀, it took 0.2 eV off the gap in the median, and up to 0.6.", "Two orderings of Hg and In have been reported. This is the one in I-4, and the one in I-42m is calculated apart."]}, "structure": {"cell": {"a": 6.283, "c": 12.5}, "sites": [["Hg", "2a", 0, 0, 0], ["In", "2b", 0, 0, 0.5], ["In", "2c", 0, 0.5, 0.25], ["Te", "8g", 0.2172, 0.2785, 0.6403]], "relaxed_in": "vdW-DF3-opt2", "starting_structure": "a measured one from the Crystallography Open Database", "before_relaxation": {"space_group": "I-4", "cell": {"a": 6.186, "c": 12.37}, "sites": [["Hg", "2a", 0, 0, 0], ["In", "2b", 0, 0, 0.5], ["In", "2c", 0, 0.5, 0.25], ["Te", "8g", 0.23, 0.27, 0.635]]}}, "values": {"volume_Å3_per_atom": 35.25, "density_g_per_cm3": 6.33, "formation_energy_eV_per_atom": -0.238, "band_gap_eV": 0.38, "least_direct_gap_eV": 0.38, "magnetic_order": "none"}, "measured": ["Measured at an unlisted temperature: a = 6.186 Å and c = 12.370 Å (Hahn et al., Zeitschrift für anorganische und allgemeine Chemie 279, 241, 1955; COD 1537380). The relaxed volume is 4.2% larger. In the measured cell, the relaxed fractional coordinates put every atom within 0.12 Å of its measured place."], "notes_on_the_results": {"notes": ["Relaxed HgIn₂Te₄: space group I-4, 7 atoms in the primitive cell, 35.25 Å³ per atom, 6.33 g/cm³", "Neighbours: Hg has 4 Te at 2.86 Å [HgTe₄ tetrahedron, angles 104 to 112°]. In1 has 4 Te at 2.83 Å [InTe₄ tetrahedron, angles 103 to 113°]. In2 has 4 Te at 2.85 Å [InTe₄ tetrahedron, angles 103 to 122°]. Te has 2 In at 2.83 and 2.85 Å and 1 Hg at 2.86 Å.", "Formation energy: −0.238 eV per atom, from bcc Hg (space group Im-3m; vdW-DF3-opt2 puts this form 17 meV per atom lower than α-Hg), tetragonal In (space group I4/mmm) and trigonal Te (space group P3_121).", "Magnetism: no moments survive from a start with parallel spins.", "Band gap (vdW-DF3-opt2): 0.38 eV, direct, at Γ. Spin–orbit coupling, which is left out, may narrow or close this gap. In our tests on 257 tellurides, pooled over methods from PBE and r²SCAN to hybrids and G₀W₀, it took 0.2 eV off the gap in the median, and up to 0.6."]}, "run_times": {"this_calculation": ["VASP, vdW-DF3-opt2 single point, 2 runs (7 atoms): 26 s (16 k-points, spin-polarised, light settings) and 66 s (128 k-points) on 16 vCPUs (Intel Xeon).", "The learned potential PET-OMat, finite-difference Hessian to precondition DFT's relaxation, 2 runs (7 atoms): 8 to 10 s each on 4 vCPUs (Intel Xeon).", "VASP, vdW-DF3-opt2 relaxation, 2 runs (7 atoms): 1.8 min (75 k-points, 3 steps) and 3.0 min (36 k-points, 4 steps) on 16 vCPUs (Intel Xeon).", "VASP, vdW-DF3-opt2 single point with band energies (7 atoms, 75 k-points, bands at 86 k-points): 91 s on 16 vCPUs (AMD EPYC).", "Together these used 2.1 vCPU-hours."]}}